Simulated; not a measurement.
{"formula": "MgCoSnF6", "space_group": "P312", "property": "band gap and magnetic moments under pressure", "method": {"name": "r²SCAN+U (U = 2.3 eV on Co), from cells of slightly less and more volume with the shape and atoms relaxed, at 0 K", "program": "dft", "known_error": "In our tests of r²SCAN on nine mostly stiff crystals without moments, the gap's dE/d ln V was on average 1.0 eV from the measured one and its dE/dP 7 meV per GPa, though a soft crystal's error per GPa can be many times that, and those tests say nothing of a magnet's slopes."}, "notes": ["The slopes leave out spin–orbit coupling, which can change them.", "The remaining notes are on the crystal's structure and ground state.", "In our tests on five chlorides and bromides, the gap in r²SCAN with a U was up to 1.5 eV too narrow. We have tested no fluoride, whose gap may be several eV too narrow.", "r²SCAN+U can choose the wrong magnetic order, or give one to a crystal that really has none."], "caution": "The crystal's structure or ground state is in some doubt; see the notes after the results.", "structure": {"cell": {"a": 5.324, "c": 5.084}, "sites": [["Mg", "1a", 0, 0, 0], ["Co", "1c", "1/3", "2/3", 0], ["Sn", "1f", "2/3", "1/3", 0.5], ["F", "6l", 0.0241, 0.3256, 0.7878]], "relaxed_in": "r²SCAN+U (U = 2.3 eV on Co)", "starting_structure": "a calculated one from the Alexandria database"}, "values": {"gap_slope_with_pressure_meV_per_GPa": -77.1, "gap_slope_with_log_volume_eV": 5.7, "least_direct_gap_slope_with_log_volume_eV": 5.68, "log_moment_slope_with_log_volume": 0.0, "hydrostatic_bulk_modulus_GPa": 73.9}, "ground_state": {"method": "r²SCAN+U", "program": "dft", "energy_above_hull_meV_per_atom": 65, "band_gap_eV": 3.57, "band_gap_with_spin_orbit_eV": 3.56, "magnetic_order": "antiferromagnetic", "kind_of_order_is_decided_in_this_method": false}, "notes_on_the_results": {"notes": ["With 2% less and more volume (steps of 0.02 in ln V), and the shape and atoms relaxed, in the same magnetic order, the pressure changes by +1.53 and −1.43 GPa, which is a bulk modulus of 73.9 GPa. Each 1% of volume changes a by 0.19% and c by 0.63%.", "The r²SCAN+U gap changes by −117 meV when squeezed and by +111 meV when stretched, so dE/d ln V is 5.70 eV and dE/dP is −77.1 meV per GPa.", "The gap stays direct, so the least direct gap has nearly the same slope.", "The integral of the spin density's size, which is 0.34 μB per atom, changes by +0.01% when squeezed and by −0.01% when stretched, so d ln m/d ln V is 0.00.", "The remaining notes are on the crystal's structure and ground state.", "The magnetic order is undecided, since the lowest states are too close to rank with confidence."]}, "run_times": {"this_property": ["r²SCAN+U relaxation in a fixed cell, 7 runs (18 atoms, 175 k-points, spin-polarised): from 31 s (1 step) to 2.2 min (4 steps) on 16 vCPUs (AMD EPYC), summing to 6.5 min.", "r²SCAN+U single point with band energies, 3 runs (18 atoms, 175 k-points, bands at 63 k-points, spin-polarised): 31 to 35 s each on 16 vCPUs (AMD EPYC), summing to 97 s.", "Together these used 2.2 vCPU-hours."]}}